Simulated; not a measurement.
{"step": "Rh(CH3CH(CH2)CH3)(CO)2* → Rh(CO)2* + CH3CH(CH2)CH3*", "abbreviations": {"CH3CH(CH2)CH3": "isobutyl, C4H9"}, "face": "RhAl(110)", "about": "Part of a network of reactions for the thermal atomic layer deposition of RhAl on itself. The slab was cut from the crystal at rev-vdW-DF2's lattice (a = 2.990 Å), and is 6.4 Å thick, with its lowest 50% of atoms held and Al and Rh outermost. In rev-vdW-DF2 it had the lowest surface energy of 8 endings of 5 low-index faces that aren't polar, each in its smallest cell, at chemical potentials midway between those of the film's equilibria with its two neighbouring solids. In rev-vdW-DF2's tests of this slab with Cl, CO and an adatom, a finer k-mesh than the energies' moved an energy of adsorption by up to 0.04 eV (2.3%), a wider cell (where the site was the same) by 0.009 eV (0.5%), and more held layers by 0.06 eV (3.7%), where the percentages are of those energies' mean size.", "method": "Plane-wave PAW DFT in our DFT code. rev-vdW-DF2 made the structures and vibrations, from starts that learned potentials proposed, and r²SCAN+rVV10, optB88-vdW and RPBE are single points on those structures. optB88-vdW is close kin to rev-vdW-DF2, so their agreement shows little, and RPBE has no dispersion, so it binds large fragments too weakly. A star marks what is adsorbed. Each fragment is alone in its cell on a clean face, where a film that grows is crowded and rough. Energies are electronic, with no zero-point energy unless they say so. The slab is Al32Rh32, with its lowest 32 atoms held, in a cell of 1.01 nm² by 25 Å, with a dipole correction. Its k-mesh is 2×2 shifted for structures and 3×3 for energies, which are extrapolated from a Gaussian smearing of 0.2 eV. Each energy had a search for lower electronic states. rev-vdW-DF2's also tested for a magnet, and the other methods have spin only where it found one. Wavenumbers are with the slab held still, so by the reduced mass the stretch of a bond to one of its atoms is too low, by up to about half where that atom is much the lighter. Reactants and products are each at their lowest found, and apart, from runs that aren't among those timed here. Atoms count as bonded within 1.22 times the sum of their covalent radii plus 0.1 Å, and hollows of different stacking aren't told apart.", "search": "The learned potential PET-MAD began 18 scans and 40 guesses with the bonds half made, and refined the lowest, which it also tried at 24 other places. Another learned potential climbed from 32 copies of the lowest tops. DFT tried 4 of the lowest paths, and a lower one may exist. Moves between sites and conformers are taken to be faster than the step. One calculator jumped between all these structures, which is the likely cause of any warning on its trajectory's energy.", "known_errors": ["Against 15 barriers of small molecules on Ru, Rh, Ir and NiAl, derived from measurements (three are those of functionals that match molecular beams, one of them RPBE), the mean absolute error was 0.41 eV (46% of the mean size) in rev-vdW-DF2, 0.50 (55%) in r²SCAN+rVV10, 0.35 (39%) in optB88-vdW and 0.16 (18%) in RPBE. On average rev-vdW-DF2 put the 7 from the gas 0.56 eV (77%) too low, the 5 splittings on the surface 0.29 eV (31%) too low and the 3 recombinations 0.28 eV (22%) too high. In rev-vdW-DF2, 29 differences between them of over 0.2 eV (0.87 on average) were 58% off, and 86% had the right sign. So rev-vdW-DF2 missed our pass mark (0.2 eV and 25%, with differences under 50% off and 85% right in sign). RPBE met it. Trends between faces are barely tested. No measured case had a halogen, a precursor or a large ligand, or was on Mo or a silicide.", "In all 26 whole reactions that were checked against tabulated enthalpies (of metal halides, carbonyls and RuO₄), all four methods put the way from the gaseous precursor to the film too far uphill, by a mean 1.6 to 1.9 eV a molecule (47% to 57% of the mean size). Their spread doesn't show this error, and how it's shared among the steps is unknown.", "A random 162 steps were searched again on PET-MAD alone, about three times as hard and from another seed. In rev-vdW-DF2 its top was over 0.1 eV lower (about 14% of a typical barrier) in 24, and that much higher in 11. Only 10 of the lower ones were converged saddles that lead to the products, and those were at most 0.5 eV lower.", "As a test of the program alone, VASP made r²SCAN+rVV10 single points on the same structures for 1099 steps of smaller fragments without spin. Its barriers differed from our DFT code's by a mean 0.004 eV (0.6% of their mean size), and by at most 0.03."], "outcome": "The top is a saddle that was converged on DFT's forces, with a negative curvature along its mode. DFT relaxations from its two sides gave the structures before and after it. Those could stop at 0.05 eV/Å, so either may be a shelf and no true minimum.", "top_above_the_reactants_eV": {"rev-vdW-DF2": 0.54, "r²SCAN+rVV10": 0.49, "optB88-vdW": 0.61, "RPBE": 0.71, "range": "0.22 eV, 37% of their mean size (0.12 eV without RPBE)"}, "reaction_energy_eV": {"rev-vdW-DF2": -0.25, "r²SCAN+rVV10": -0.27, "optB88-vdW": -0.19, "RPBE": -0.37, "range": "0.18 eV, 67% of their mean size (0.08 eV without RPBE)", "signs": "agree"}, "rates": {"about": "By transition-state theory, at kT/h over the highest in free energy of the top and the two sides, with no tunnelling, diffusion or count of equivalent paths. Where two fragments meet, a constant is per site, and is to be multiplied by both coverages. The adsorbate's atoms vibrate harmonically on a rigid slab, with imaginary modes and those under 50 cm⁻¹ raised to that, which understates the entropy of what is loosely bound.", "°C": [200, 300, 400], "forward": {"rev-vdW-DF2_zero_point_change_to_the_top_eV": -0.1, "rev-vdW-DF2_prefactor_over_the_top_at_300_°C_per_s": "4.4e+12", "log10_rate_constant_per_s": {"rev-vdW-DF2": [7.9, 8.8, 9.4], "r²SCAN+rVV10": [8.4, 9.2, 9.8], "optB88-vdW": [7.2, 8.2, 8.9], "RPBE": [6.0, 7.2, 8.1], "range": [2.4, 2.0, 1.7], "range_without_RPBE": [1.2, 1.0, 0.9]}}, "backward": {"rev-vdW-DF2_zero_point_change_to_the_top_eV": -0.05, "rev-vdW-DF2_prefactor_over_the_top_at_300_°C_per_s": "1.1e+12", "log10_rate_constant_per_s": {"rev-vdW-DF2": [4.2, 5.6, 6.6], "r²SCAN+rVV10": [4.5, 5.9, 6.8], "optB88-vdW": [4.1, 5.5, 6.5], "RPBE": [1.0, 3.0, 4.3], "range": [3.5, 2.9, 2.5], "range_without_RPBE": [0.4, 0.4, 0.3]}}}, "in_rev-vdW-DF2": {"apart": {"Rh(CH3CH(CH2)CH3)(CO)2*": "Rh to 2 Al and 2 Rh; C to 1 Rh (×2)", "Rh(CO)2*": "Rh to 2 Al and 2 Rh; C to 1 Rh (×2)", "CH3CH(CH2)CH3*": "C to 1 Rh"}, "along_the_path": {"before": {"eV_against_the_top_on_the_structures_mesh": -0.52, "parting_Rh1–C2_Å": 2.17, "bonded": "Rh to 2 Al and 2 Rh; C to 1 Rh (×2)"}, "top": {"eV_against_the_top_on_the_structures_mesh": 0.0, "parting_Rh1–C2_Å": 2.48, "bonded": "Rh to 2 Al and 2 Rh; C to 1 Al; C to 1 Rh (×2)"}, "after": {"eV_against_the_top_on_the_structures_mesh": -0.75, "parting_Rh1–C2_Å": 4.68, "bonded": "Rh to 2 Al and 2 Rh; C to 1 Al and 1 Rh; C to 1 Rh (×2)"}}, "at_the_top": {"bonds_to_the_slab_Å": {"Rh1–Al(s)": [2.35, 2.42], "Rh1–Rh(s)": [2.77, 2.77], "C2–Al(s)": [2.37], "C15–Rh(s)": [2.0], "C17–Rh(s)": [2.06]}, "own_bonds_Å": {"Rh1–C2": 2.48, "C2–C5": 1.53, "C5–C7": 1.54, "C5–C11": 1.52, "Rh1–C15": 2.08, "C15–O16": 1.18, "Rh1–C17": 2.02, "C17–O18": 1.18}, "bader_charge_e": -1.5, "bader_charges_e": {"Rh1": -0.52, "C2": -0.42, "C5": 0.08, "C7": 0.02, "C11": 0.01, "C15": 0.8, "O16": -1.1, "C17": 0.81, "O18": -1.1}, "work_function_eV": {"clean": 5.05, "with_it": 4.82}, "d_band_centre_of_the_bonded_atoms_when_clean_eV": -1.61, "largest_move_of_a_slab_atom_Å": 0.2, "wavenumbers_cm-1": "108i 55 57 76 81 101 115 129 153 161 173 203 207 242 279 291 353 360 383 389 392 419 445 459 509 795 875 912 943 975 1039 1110 1141 1169 1262 1283 1323 1332 1358 1361 1416 1439 1442 1811 1831 2660 2669 2760 2784 2929 2963 2999 3008 3017", "structure_Å": "Rh1 0.00 0.00 1.67; C2 1.91 1.49 2.17; H3 2.96 1.09 2.11; H4 1.48 0.77 2.93; C5 1.91 2.87 2.82; H6 2.52 3.57 2.19; C7 2.63 2.81 4.18; H8 3.65 2.42 4.06; H9 2.08 2.15 4.87; H10 2.69 3.81 4.63; C11 0.53 3.49 2.96; H12 0.57 4.49 3.41; H13 0.03 3.60 1.96; H14 -0.14 2.85 3.57; C15 1.38 -1.54 1.90; O16 1.63 -2.10 2.90; C17 -1.70 1.03 2.02; O18 -2.31 1.27 2.99; Al(s) 0.94 1.37 0.01; Al(s) -0.98 -1.32 -0.11; Rh(s) 1.71 -1.33 -0.06; Rh(s) -1.82 1.22 -0.03"}}, "run_times": ["a search for a fragment's poses with the learned potential PET-MAD (82 atoms): 782 s on 16 vCPUs (Intel Xeon).", "a search for a step's saddles with the learned potential PET-MAD (82 atoms): 1,480 s on 16 vCPUs (AMD EPYC).", "rev-vdW-DF2 search for a saddle and its ends in our DFT code, with the learned potential PET-MAD choosing the steps, 2 runs (82 atoms): 484 to 1,147 s each on 16 vCPUs (AMD EPYC, Intel Xeon).", "rev-vdW-DF2 relaxation of a slab in our DFT code (64 atoms): 21 s on 16 vCPUs (AMD EPYC).", "rev-vdW-DF2 single point on a slab in our DFT code, with a search for lower electronic states, 3 runs (64 to 82 atoms): 12 to 266 s each on 16 vCPUs (AMD EPYC).", "r²SCAN+rVV10 single point on a slab in our DFT code, with a search for lower electronic states, 2 runs (64 to 82 atoms): 72 to 94 s each on 16 vCPUs (AMD EPYC).", "optB88-vdW single point on a slab in our DFT code, with a search for lower electronic states, 2 runs (64 to 82 atoms): 21 to 43 s each on 16 vCPUs (AMD EPYC).", "RPBE single point on a slab in our DFT code, with a search for lower electronic states, 2 runs (64 to 82 atoms): 18 to 92 s each on 16 vCPUs (AMD EPYC, Intel Xeon).", "searches for saddles and their ends with a learned potential, and not DFT (82 atoms): 48 s on one shared H100.", "rev-vdW-DF2 force constants of an adsorbate by finite differences in our DFT code, 3 runs (82 atoms): 369 to 712 s each on 16 vCPUs (AMD EPYC, Intel Xeon)."]}